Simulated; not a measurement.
{"formula": "BiMgO2F", "space_group": "P4mm", "property": "lattice thermal conductivity", "of": {"temperature_K": 600}, "method": {"name": "the phonons' Boltzmann equation with three-phonon, four-phonon and isotope scattering, and wave-like tunnelling between branches, on forces from r²SCAN+rVV10", "program": "The DFT code, phono3py 4.13 and FourPhonon 1.3, with our own scripts for the force constants", "known_error": "In our test of r²SCAN near 300 K on 7 crystals with such strongly damped phonons, it was typically a factor of 1.4 from the measured value, and mostly too low."}, "notes": ["The crystal is taken as perfectly ordered, and any mixing of its elements on one kind of site, as in a solid solution, would usually lower the conductivity, and greatly if their masses differ widely.", "The conductivity is a mean over directions, for the perfect lattice as it is at 0 K, whether or not that survives to this temperature.", "The force constants were fitted to the forces in 138 randomly displaced supercells, with Born charges found by perturbation theory with r²SCAN.", "The strongest bonds set the cubic forces' share, which says little of a loosely held atom.", "The carriers' medians are weighted by the heat that each mode carries, and that of the free path needn't be the product of the other two. These medians follow whichever modes still carry the heat, so more scattering can raise them.", "The carriers' speed along a direction is only its part that way, and the figures that name no direction are of the mean.", "Branches are counted from the lowest at each wavevector.", "The phonons' mesh has 2,475 wavevectors, and a listed mode's share of the heat is that of all its equivalent wavevectors together. The modes nearest Γ also stand for the longer waves that the mesh misses, so their shares, and those of the lowest frequencies, depend on the mesh. The four-phonon rates are sampled at random, so the lifetime and share of a mode that is scattered mostly that way can be far off.", "Tunnelling between branches is in the conductivity, and is left out of the shares of the heat and of the medians.", "Wavevectors q are in the reciprocal axes of the conventional cell.", "The vibrations are calculated without spin–orbit coupling, which can shift them with such heavy atoms.", "The remaining notes are on the crystal's structure and ground state.", "Without spin–orbit coupling, a wide gap in r²SCAN+rVV10 of an oxide of Bi is typically within about 10% of the measured edge of absorption.", "With spin–orbit coupling a gap in r²SCAN+rVV10 is usually too narrow, so it needn't be nearer the real one than the gap without."], "caution": "Some of these results are doubtful; see the notes after them.", "structure": {"cell": {"a": 3.834, "c": 4.713}, "sites": [["Bi", "1a", 0, 0, 0], ["Mg", "1b", 0.5, 0.5, 0.3737], ["O", "2c", 0.5, 0, 0.2426], ["F", "1b", 0.5, 0.5, 0.777]], "relaxed_in": "r²SCAN+rVV10", "starting_structure": "a calculated one from the Open Quantum Materials Database"}, "values": {"conductivity_W_per_m_K": 3.5, "conductivity_by_axis_W_per_m_K": {"a": 4.4, "b": 4.4, "c": 1.6}, "isotopically_pure_conductivity_W_per_m_K": 3.5, "conductivity_in_100_nm_grains_W_per_m_K": 2.5, "conductivity_by_axis_within_one_100_nm_grain_W_per_m_K": {"a": 3.3, "b": 3.3, "c": 1.0}, "frequency_below_which_heat_is_carried_in_100_nm_grains_cm-1": {"50%": 66, "90%": 433}, "percent_of_heat_by_the_lowest_three_branches_in_100_nm_grains": 67, "lattice_thermal_diffusivity_mm2_per_s": 1.2, "isochoric_heat_capacity_MJ_per_m3_K": 2.81, "heat_carriers": {"median_free_path_nm": 20, "median_speed_km_per_s": 2.4, "median_lifetime_ps": 8.3, "percent_of_heat_capacity_that_carries_half_the_heat": 0.71}, "heat_carriers_along_the_best_direction": {"median_speed_km_per_s": 2.2, "median_lifetime_ps": 6.3, "percent_of_heat_capacity_that_carries_half_the_heat": 0.5}, "heat_carriers_along_the_worst_direction": {"median_speed_km_per_s": 1.5, "median_lifetime_ps": 16, "percent_of_heat_capacity_that_carries_half_the_heat": 0.09}, "frequency_below_which_heat_is_carried_cm-1": {"50%": 45, "90%": 367}, "percent_of_heat_by_frequency_cm-1": {"0 to 50": 55, "50 to 100": 21, "100 to 150": 2, "150 to 200": 1, "200 to 250": 1, "250 to 300": 6, "300 to 350": 3, "350 to 400": 3, "400 to 450": 2, "450 to 500": 2, "over 500": 5}, "percent_of_heat_by_branch": {"1": 30, "2": 24, "3": 23, "4": 1, "5": 1, "6": 1, "7 to 15": 21}, "modes_that_carry_the_most_heat": [{"branch": 2, "at": "q = (1/15, 0, 0)", "equivalent_wavevectors": 4, "frequency_cm-1": 22, "speed_km_per_s": 3.6, "lifetime_ps": 97, "percent_of_heat": 6.8}, {"branch": 1, "at": "q = (1/15, 0, 0)", "equivalent_wavevectors": 4, "frequency_cm-1": 12, "speed_km_per_s": 2.1, "lifetime_ps": 190, "percent_of_heat": 4.8}, {"branch": 3, "at": "q = (1/15, 0, 1/11)", "equivalent_wavevectors": 8, "frequency_cm-1": 37, "speed_km_per_s": 4.3, "lifetime_ps": 17, "percent_of_heat": 3.2}, {"branch": 3, "at": "q = (0, 0, 1/11)", "equivalent_wavevectors": 2, "frequency_cm-1": 22, "speed_km_per_s": 3.4, "lifetime_ps": 87, "percent_of_heat": 3.1}, {"branch": 3, "at": "q = (1/15, 0, 0)", "equivalent_wavevectors": 4, "frequency_cm-1": 30, "speed_km_per_s": 5.0, "lifetime_ps": 20, "percent_of_heat": 2.7}, {"branch": 2, "at": "q = (1/15, 0, 1/11)", "equivalent_wavevectors": 8, "frequency_cm-1": 25, "speed_km_per_s": 3.1, "lifetime_ps": 26, "percent_of_heat": 2.6}, {"branch": 1, "at": "q = (1/15, 0, 1/11)", "equivalent_wavevectors": 8, "frequency_cm-1": 17, "speed_km_per_s": 1.9, "lifetime_ps": 59, "percent_of_heat": 2.2}, {"branch": 1, "at": "q = (1/15, 1/15, 1/11)", "equivalent_wavevectors": 8, "frequency_cm-1": 22, "speed_km_per_s": 2.0, "lifetime_ps": 57, "percent_of_heat": 2.1}], "heat_capacity_weighted_anharmonic_linewidth_percent_of_frequency": 7.7, "cubic_forces_at_classical_thermal_displacements_percent_of_harmonic": 21, "four_phonon_percent_of_heat_carrying_phonons_scattering": 25, "tunnelling_percent_of_conductivity": 11}, "ground_state": {"method": "r²SCAN+rVV10", "program": "dft", "energy_above_hull_meV_per_atom": 9, "magnetic_order": "none"}, "notes_on_the_results": {"notes": ["The conductivity would be 36% higher without four-phonon scattering, and 1% lower in the relaxation-time approximation.", "Our own correction for the longest sound waves, which phono3py's mesh samples poorly, gives 12% of the conductivity.", "The grains' walls are taken to scatter every phonon. The conductivity in grains includes 0.40 W/(m K) of tunnelling, which was calculated again with the walls' scattering added to the modes' widths. The values by axis within one grain include tunnelling.", "Tunnelling isn't calculated again for the mean values without four-phonon scattering and with one isotope of each element, but is held at 0.40 W/(m K).", "By the fitted force constants, the lowest optical mode at Γ is 110 cm⁻¹, moving the atoms mostly perpendicular to c, with 71% of its kinetic energy on F and 18% on Bi; and the lowest mode of the waves that double the cell, at Z, is 39 cm⁻¹, moving the atoms mostly perpendicular to c, with 88% of its kinetic energy on Bi. Under 40 cm⁻¹ the fit can be off by tens of cm⁻¹, and can hide a weak instability. A mode can be low because its atoms are heavy, so these shares needn't show which atom is held most loosely.", "At 600 K its phonons are strongly damped. Heat then also shifts their frequencies, which is left out, and can change the value by a third or more.", "A separate calculation of its harmonic spectrum, by frozen waves, found no imaginary mode at its own wavevectors."]}, "run_times": {"this_property": ["Drawing of randomly displaced supercells: 1 s on 4 vCPUs (AMD EPYC).", "r²SCAN+rVV10 single point, 138 runs: from 6 s (20 atoms, 8 k-points) to 19 s (30 atoms, 12 k-points) on 4 vCPUs (AMD EPYC), summing to 25 min.", "r²SCAN+rVV10 single point, 4 runs (30 atoms, 18 k-points): 7 to 8 s each on 16 vCPUs (AMD EPYC), summing to 30 s.", "r²SCAN DFPT permittivity and Born charges with their ground state (5 atoms, 150 k-points, further k-points of its own for the field's response): 15 s on 4 vCPUs (AMD EPYC).", "phono3py and FourPhonon, phonon Boltzmann transport with three-phonon scattering and randomly sampled four-phonon processes, after a fit of force constants to given forces (5 atoms, 2,475 three-phonon q-points): 6.2 min on 16 vCPUs (AMD EPYC).", "Together these used 3.5 vCPU-hours."]}}